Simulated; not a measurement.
{"formula": "NaCeON", "space_group": "R-3m", "property": "refractive index and optical absorption", "method": {"name": "r²SCAN by independent particles, moved to HSE06's gap, without excitons, local fields, phonons or spin–orbit coupling", "program": "dft", "known_error": "In our tests on 54 crystals with direct gaps over 1.2 eV, it missed the refractive index measured below the gap by 3% on average, while Abbe numbers were about a quarter too high, and absorption near the edge was often only half the measured."}, "notes": ["r²SCAN misplaces the f levels of Ce, so the transitions from or to them are unreliable.", "The onsets share the error of HSE06's gap. In our three tests on gaps that end in an empty f level, HSE06 without spin–orbit coupling lay 0 to 1.1 eV above the measured optical gap.", "Coordinates of k are in the reciprocal axes of the conventional cell.", "The remaining notes are on the crystal's structure and ground state.", "The gap in r²SCAN is typically 20 to 30% too narrow, by our tests."], "caution": "Some of these results are doubtful; see the notes after them.", "structure": {"cell": {"a": 3.806, "c": 27.385}, "sites": [["Na", "6c", 0, 0, 0.197], ["Ce", "6c", 0, 0, 0.3863], ["O", "6c", 0, 0, 0.1087], ["N", "6c", 0, 0, 0.3013]], "relaxed_in": "r²SCAN", "starting_structure": "a calculated one from the Alexandria database"}, "values": {"refractive_index_at_long_wavelengths": 2.53, "electronic_permittivity": 6.41, "refractive_index_at_589_nm": 2.93, "refractive_index_at_589_nm_by_polarisation": {"across c": 3.01, "along c": 2.76}, "birefringence_at_long_wavelengths": 0.194, "birefringence_at_589_nm": 0.244, "abbe_number": null, "onset_of_direct_absorption_at_1_per_μm_eV": 2.34, "onset_above_band_gap_eV": 0.07, "onset_of_direct_absorption_at_10_per_μm_eV": 2.43, "direct_absorption_at_589_nm_per_μm": 0, "efficiency_of_an_ideal_solar_cell_0.5_μm_thick_by_direct_absorption_percent": 15.2}, "ground_state": {"method": "r²SCAN", "program": "dft", "energy_above_hull_meV_per_atom": 90, "magnetic_order": "none"}, "notes_on_the_results": {"notes": ["Every transition is moved up by 0.99 eV, which makes the least direct gap 2.33 eV, as in HSE06. The band gap in HSE06 is 2.28 eV, and without phonons nothing is absorbed between the two.", "The transition across r²SCAN's least direct gap, at a point near k = (0.33, 0.33, 0.5), is weak: its Kane energy 2|p|²/m is 0.02 eV, as a mean over polarisations (0.00 across c and 0.07 along c). No transition at that point up to 3.0 eV higher has a mean Kane energy of 1 eV.", "The polarisations' onsets lie close together: their spread, from where one reaches 1 per μm to where all do, is 0.05 eV.", "Up to 9 eV, the mean ε₂, smoothed by 0.1 eV, has peaks of 8.5 at 3.2 eV, 5.5 at 4.8 eV, 4.5 at 5.7 eV and 5.5 at 7.6 eV.", "The mean index rises by 0.4260 from 656 to 486 nm, for an Abbe number of 4.5, which doesn't count, since the crystal absorbs at or near those wavelengths.", "Sunlight (AM1.5G) offers 9.3 mA/cm² above the band gap of 2.28 eV, of which a film 500 nm thick on a mirror, with no reflection at its front, absorbs 8.3. With only the radiative loss of a perfect absorber with that gap, a film's efficiency would be 15.2%.", "Spin–orbit coupling, which is left out, narrows the band gap by 0.07 eV, and may move the onsets by as much."]}, "run_times": {"this_property": ["HSE06 single point with band energies (8 atoms, 144 k-points, bands at 3 k-points): 48 s on 16 vCPUs (Intel Xeon).", "r²SCAN single point with independent-particle optics (8 atoms, 169 k-points, 81 bands, k·p interpolation between the k-points): 26 s on 4 vCPUs (Intel Xeon).", "r²SCAN single point with independent-particle optics (8 atoms, 169 k-points, 1 k-point for the optics, 36 empty bands): 11 s on 4 vCPUs (Intel Xeon).", "Together these used 15 vCPU-minutes."]}}